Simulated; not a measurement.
{"formula": "Ni3(PO4)2", "space_group": "P2_1/c", "property": "refractive index and optical absorption", "method": {"name": "r²SCAN+U by independent particles, moved to HSE06's gap, without excitons, local fields, phonons or spin–orbit coupling", "program": "dft", "known_error": "We have no test on magnets, and in our tests on 54 other crystals with direct gaps over 1.2 eV, it missed the refractive index measured below the gap by 3% on average."}, "notes": ["In a magnet one shift for all transitions is crude, and those within an ion's own shell, which colour many such crystals, are missing.", "The onsets share the error of HSE06's gap. In our tests on 44 magnetic insulators of 3d metals, HSE06 missed the measured gap, mostly an edge of absorption, by 0.7 eV on average, and was usually too wide.", "Coordinates of k are in the reciprocal axes of the conventional cell.", "The remaining notes are on the crystal's structure and ground state.", "A crystal with this formula and space group has been made, but this one began from another, predicted structure, and needn't have the same arrangement of atoms.", "In our tests on oxides of divalent Mn or Ni, the gap in r²SCAN with a U was mostly too narrow, by up to 1.8 eV.", "r²SCAN+U can choose the wrong magnetic order, or give one to a crystal that really has none."], "caution": "The crystal's structure or ground state is in some doubt; see the notes after the results.", "values": {"refractive_index_at_long_wavelengths": 1.76, "electronic_permittivity": 3.1, "refractive_index_at_589_nm": 1.78, "refractive_index_at_589_nm_by_polarisation": {"along b": 1.77, "perpendicular to the ab plane": 1.78, "along a": 1.79}, "birefringence_at_long_wavelengths": 0.018, "birefringence_at_589_nm": 0.021, "abbe_number": 47, "onset_of_direct_absorption_at_1_per_μm_eV": 4.79, "onset_above_band_gap_eV": 0.11, "onset_of_direct_absorption_at_10_per_μm_eV": 5.44, "direct_absorption_at_589_nm_per_μm": 0, "efficiency_of_an_ideal_solar_cell_0.5_μm_thick_by_direct_absorption_percent": 0.0}, "structure": {"cell": {"a": 8.635, "b": 10.942, "c": 6.09, "beta": 100.32}, "sites": [["Ni", "4e", 0.079, 0.1149, 0.1172], ["Ni", "4e", 0.2754, 0.0905, 0.6601], ["Ni", "4e", 0.3594, 0.6934, 0.6197], ["P", "4e", 0.0912, 0.6335, 0.8905], ["P", "4e", 0.3978, 0.087, 0.1909], ["O", "4e", 0.0639, 0.2025, 0.5965], ["O", "4e", 0.0704, 0.5639, 0.6653], ["O", "4e", 0.1399, 0.5552, 0.0959], ["O", "4e", 0.2237, 0.7258, 0.8699], ["O", "4e", 0.2722, 0.0792, 0.9758], ["O", "4e", 0.2956, 0.131, 0.3586], ["O", "4e", 0.4757, 0.5388, 0.7504], ["O", "4e", 0.4795, 0.6844, 0.337]], "relaxed_in": "r²SCAN+U (U = 2.4 eV on Ni)", "starting_structure": "a calculated one from the Materials Project"}, "ground_state": {"method": "r²SCAN+U", "program": "dft", "energy_above_hull_meV_per_atom": 42, "magnetic_order": "antiferromagnetic"}, "notes_on_the_results": {"notes": ["Every transition is moved up by 1.23 eV, which makes the least direct gap 4.71 eV, as in HSE06. The band gap in HSE06 is 4.68 eV, and without phonons nothing is absorbed between the two.", "The transition across r²SCAN+U's least direct gap, at a point near k = (0.25, 0.25, 0.43), is forbidden or nearly so: its Kane energy 2|p|²/m is under 0.01 eV. No transition at that point up to 3.0 eV higher has a mean Kane energy of 1 eV.", "Some polarisation reaches 1 per μm at 4.74 eV, and at 4.91 eV all of them do, a spread of 0.17 eV. The first polarisation lies at 39° from c and the last at 25° from a, 87° apart. In between, the strongest absorption falls back to 1.1 per μm, at 4.86 eV.", "Up to 12 eV, the mean ε₂, smoothed by 0.1 eV, has a peak of 1.3 at 6.0 eV.", "The remaining notes are on the crystal's structure and ground state.", "The crystal lies 42 meV per atom above another structure of this formula, a measured one (COD 9005770) in space group P2_1/c too but with its atoms arranged differently."]}, "run_times": {"this_property": ["HSE06 single point with band energies (52 atoms, 12 k-points, bands at 9 k-points, spin-polarised): 2.4 min on 32 vCPUs (Intel Xeon).", "r²SCAN+U single point with independent-particle optics (52 atoms, 72 k-points, 36-point k-mesh for the optics, 417 bands, k·p interpolation between the k-points, spin-polarised): 6.6 min on 16 vCPUs (Intel Xeon).", "r²SCAN+U single point with independent-particle optics (52 atoms, 72 k-points, 1 k-point for the optics, 135 empty bands, spin-polarised): 7.8 min on 16 vCPUs (Intel Xeon).", "Together these used 5.1 vCPU-hours."]}}